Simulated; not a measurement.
{"formula": "Hf3ZrS8", "space_group": "R-3m", "property": "point defect", "of": {"defect": "Hf vacancy"}, "method": {"name": "r²SCAN+rVV10 supercell at one k-point, searched from several starting structures in PBEsol, corrected for its size, and set against HSE06's band edges", "program": "VASP 6.6.1, with our DFT code for the band edges and the permittivity, and pydefect 0.10.1 for the correction"}, "notes": ["Charges from +2 to −4 were calculated, in a supercell of 48 atoms whose images lie 10.3 Å apart. There, at one mean-value k-point, away from Γ, VASP relaxed 48 defect structures with PBEsol, and then, with r²SCAN+rVV10, the best at each charge that the defect held. A relaxation stops, often at its first step in the second functional, once it is predicted to gain under 4 meV more in the first or 8 meV in the second, and that gain is counted. One that runs out of steps may have up to 50 meV left. The size correction (after Kumagai and Oba) uses a static permittivity of 5 to 38 by axis.", "At a charge of −2 or above, the vacancy's holes can bond the anions around it in many ways. So further starting structures brought those anions together, or moved one towards the empty site. The most promising new structures, if any, were also relaxed in r²SCAN+rVV10, and count where it finds them clearly lower. A still lower one isn't ruled out.", "The remaining notes are on the crystal's structure and ground state.", "The gap in r²SCAN+rVV10 is typically 20 to 30% too narrow, by our tests."], "caution": "Some of these results are doubtful; see the notes after them.", "values": {"host_band_gap_eV": 1.7, "stable_charges": [2, 0, -2, -4], "transition_levels": [{"charges": "+2/0", "above_valence_band_eV": 0.49, "below_conduction_band_eV": 1.21}, {"charges": "0/-2", "above_valence_band_eV": 1.03, "below_conduction_band_eV": 0.67}, {"charges": "-2/-4", "above_valence_band_eV": 1.34, "below_conduction_band_eV": 0.36}], "formation_energy_with_fermi_level_at_valence_band_top_eV": {"+2": 2.64, "+1": 3.42, "0": 3.63, "-1": 4.93, "-2": 5.7, "-4": 8.38}, "formation_energy_with_fermi_level_in_mid_gap_eV": 3.63, "growth_for_these_energies": {"favours_the_defect": "most", "chemical_potentials_from_elements_at_0_K_eV": {"Hf": -4.68}, "in_equilibrium_with": ["the phases into which the crystal would decompose, in its place", "solid HfS₂ from the Materials Project", "solid ZrS₂ from the Materials Project", "solid ZrS₃ from the Materials Project"]}, "opposite_growth": {"chemical_potentials_from_elements_at_0_K_eV": {"Hf": -2.82}, "in_equilibrium_with": ["the phases into which the crystal would decompose, in its place", "solid HfS₂ from the Materials Project", "solid ZrS₂ from the Materials Project", "solid Zr₅S₈ (structure by analogy)"], "adds_to_formation_energy_eV": 1.86}}, "structure": {"cell": {"a": 7.289, "c": 18.011}, "sites": [["Hf", "9d", 0.5, 0, 0.5], ["Zr", "3b", 0, 0, 0.5], ["S", "6c", 0, 0, 0.2463], ["S", "18h", 0.1653, 0.8347, 0.0868]], "relaxed_in": "r²SCAN+rVV10", "starting_structure": "a calculated one from the Alexandria database"}, "ground_state": {"method": "r²SCAN+rVV10", "program": "our DFT code", "energy_above_hull_meV_per_atom": 8, "magnetic_order": "none"}, "notes_on_the_results": {"notes": ["Aligned by the mean electrostatic potential, HSE06's valence-band top lies 0.31 eV below r²SCAN+rVV10's, and its conduction-band bottom 0.18 eV above r²SCAN+rVV10's, whose gap is 1.21 eV with the supercell's settings. These values leave out spin–orbit coupling, which hardly changes the ground state's gap. Unless it is said below, a deep level stays put while those edges move, so its depth changes by that edge's shift.", "The level (+2/0) takes more than one electron at once (negative U), and there the charge +1 lies 0.28 eV higher. The level (0/−2) takes more than one electron at once (negative U), and there the charge −1 lies 0.27 eV higher. The level (−2/−4) takes more than one electron at once (negative U), and there the charge −3 lies 0.22 eV higher with its hole self-trapped (and its self-interaction taken out).", "At a charge of −4, its 6 nearest S (at first 2.54 Å away) move about 0.1 Å outwards. At a charge of −2, its 6 nearest S (at first 2.54 Å away) move by up to 0.3 Å outwards and 0.7 Å inwards, and two S have formed a bond of 2.11 Å. At a charge of 0, one S atom nearby moves 2.0 Å, into the empty site, and then has 2 S at 2.12 Å. At a charge of +2, one S atom nearby moves 2.8 Å, into the empty site, and then has 3 S at 2.10 to 2.14 Å.", "These energies put the crystal 8 meV per atom above its competing phases of other formulas, which is within the functional's error, so it is taken as level with them, which narrows the chemical potentials' range or fixes them.", "At a charge of +2 the defect can capture an electron from the conduction-band bottom, which frees 0.92 eV. Its luminescence isn't settled, since with the atoms held the charge of +1 didn't stay on the defect, so these numbers are only for information. The atoms then move, by 4.3 amu^½ Å in mass-weighted distance, and give 0.90 eV to phonons, so the emission peaks at 0.02 eV. Of that relaxation, 0.14 eV is the correction for the cell's size, mostly for the ions' polarisation beyond it. The motion and its forces are only those within the cell. By the forces that set off that motion, the phonons' mean energy is 9 meV, and so the Huang–Rhys factor is 101. That makes the band 0.21 eV wide at half its height in the cold, and 0.51 eV at 300 K. The two states' parabolas cross 0.00 eV up, which is the classical barrier to capture without light. Any error in HSE06's gap passes into these energies. This capture is at the level (+2/+1), 0.78 eV above the valence-band top and 0.92 eV below the conduction-band bottom. That isn't among the levels above, since the state at a charge of +1 misses being stable by 0.28 eV where it comes nearest. In that state, with one unpaired electron and 73% of the atoms' spin on two S, one S atom nearby moves 2.5 Å, into the empty site, and then has 2 S at 2.10 Å.", "With the Fermi level at the valence-band top, the formation energy is 7.25 eV at a charge of −3. By these runs that charge is never stable.", "The size correction reaches 2.4 eV, so the energy at a charge of −4 is less sure. At a charge of +2 it has in effect become S on Hf's site beside a vacancy of S. No barrier to that change was calculated, so a plain vacancy may persist, with other levels. Only the nearest neighbours are listed, so longer bonds may be left out."], "on_the_method": {"known_error": "This sort of defect wasn't checked systematically, but donors' levels deeper than 0.1 eV were 0.4 eV from measured ones on average, and anion vacancies' 0.6 eV; formation energies were 0.5 eV off for Schottky and Frenkel pairs, nearly all in halides, and a like calculation of neutral oxygen vacancies was 0.8 eV off."}}, "run_times": {"this_property": ["Our DFT code, r²SCAN single point, 2 runs (12 atoms): 9 s (50 k-points) and 12 s (5×5×5 k-mesh) on 4 vCPUs (AMD EPYC).", "Our DFT code, r²SCAN single point with band energies, 2 runs (12 atoms, 50 k-points): 11 s (bands at 11 k-points) and 16 s (bands at 33 k-points) on 4 vCPUs (AMD EPYC).", "Our DFT code, HSE06 single point with band energies (12 atoms, 4×4×4 k-mesh, bands at 1 k-point): 67 s on 16 vCPUs (AMD EPYC).", "Our DFT code, r²SCAN single point with band energies (12 atoms, 4×4×4 k-mesh, bands at 4 k-points): 7 s on 4 vCPUs (AMD EPYC).", "Our DFT code, r²SCAN DFPT Γ-point phonons, permittivity and Born charges with their ground state (12 atoms, 108 k-points, 6×6×6 k-mesh for the density and further k-points of its own for the field's response): 78 s on 16 vCPUs (AMD EPYC).", "pydefect, finite-size charge corrections, 50 runs: 2 to 10 s each on 4 vCPUs, summing to 2.5 min.", "Its runs, timed or not, include those on the perfect crystal, and any on an element, but not those behind its hull of competing phases."]}}